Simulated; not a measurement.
{"formula": "CsCdIrBr6", "space_group": "P312", "property": "Bader charges", "method": {"name": "r²SCAN+rVV10, with Bader's analysis of the density", "program": "our DFT code", "known_error": "In our tests on over 100 crystals, our DFT code's and VASP's mean charges of an element differed by 0.01 e in the median, and by about 0.3 e at most, in perchlorates, where our DFT code's match a calculation with all the electrons."}, "notes": ["A Bader charge is not an oxidation state: in a salt it's usually smaller, and in an alloy it also counts how the atoms share the space.", "Our own script averages the atoms' charges, and gives any maximum of the density on a bond between two like atoms of a non-metal or metalloid to those atoms.", "The values leave out spin–orbit coupling.", "The remaining notes are on the crystal's structure and ground state.", "In our tests on compounds of Rh, Ir, Pd, Pt or Au with oxygen or a halogen, the gap in r²SCAN+rVV10 was typically 30 to 50% narrower than HSE06's, which may itself be too wide.", "With spin–orbit coupling a gap in r²SCAN+rVV10 is usually too narrow, so it needn't be nearer the real one than the gap without."], "values": {"mean_charges_e": {"Cs": 0.87, "Cd": 1.06, "Ir": 0.73, "Br": -0.44}, "mean_basin_volumes_Å3": {"Cs": 39.5, "Cd": 17.2, "Ir": 16.4, "Br": 35.7}}, "structure": {"cell": {"a": 6.804, "c": 8.066}, "sites": [["Cs", "1a", 0, 0, 0], ["Cd", "1d", "1/3", "2/3", 0.5], ["Ir", "1f", "2/3", "1/3", 0.5], ["Br", "6l", 0.3746, 0.0307, 0.6808]], "relaxed_in": "r²SCAN+rVV10", "starting_structure": "a calculated one from the Alexandria database"}, "ground_state": {"method": "r²SCAN+rVV10", "program": "our DFT code", "energy_above_hull_meV_per_atom": 61, "magnetic_order": "none"}, "notes_on_the_results": {"notes": ["The basins leave out 11% of the cell, where the density is under 0.001 electrons per bohr³."]}, "run_times": {"this_property": ["Our DFT code, r²SCAN+rVV10 single point with Bader charges (9 atoms, 150 k-points): 29 s on 4 vCPUs (Intel Xeon)."]}}